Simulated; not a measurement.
{"formula": "BaRh2P2", "space_group": "I4/mmm", "property": "phonon spectrum", "method": {"name": "harmonic phonons by finite displacements in r²SCAN", "program": "The DFT code for the forces and phonopy 4.13 for the interpolation, with our own scripts for the force constants and sums", "known_error": "In our tests on crystals that r²SCAN makes metals without moments, the entropy at 298 K was typically 2% from the measured one and at worst 13% too low (13 crystals), the highest optical frequency at Γ, without any longitudinal shift, typically 4% and at worst 14% (14), and the zone's boundary wasn't tested."}, "notes": ["The force constants are from frozen waves at 10 distinct wavevectors, on a superlattice that is at least 11 Å across.", "The electrons are smeared by 0.15 eV, which weakens any anomaly that comes from the Fermi surface.", "The sums over the modes are given whether or not the crystal survives to each temperature, and leave out anharmonicity, thermal expansion and the electrons' part.", "The k-points can move a metal's low modes far: in our tests a denser mesh raised one by half in one metal, and made a large imaginary one real in another.", "An instability that the Fermi surface causes between the calculated wavevectors could be missed, as could a weak one to a uniform strain.", "The Debye temperature is that of a Debye spectrum with the same mean frequency, and can lie far from the usual one, which rests on the sound waves.", "The dispersion's lines are in the reciprocal axes of the conventional cell, and run from Γ up to the wave that doubles the primitive cell. A point with * is interpolated, which is least sure for the lowest branches, and can make a real mode imaginary.", "Wavevectors q are in the reciprocal axes of the conventional cell."], "values": {"has_imaginary_modes": false, "highest_frequency_cm-1": 376, "optical_frequencies_at_gamma_cm-1": [80, 80, 109, 154, 201, 201, 294, 309, 309, 309, 309, 376], "frequencies_at_zone_boundary_cm-1": {"q = (0, 0, 1)": [48, 48, 62, 62, 80, 86, 152, 199, 199, 308, 308, 309, 309, 311, 354], "q = (1/2, 0, 1/2)": [51, 79, 83, 96, 109, 153, 156, 182, 186, 292, 300, 301, 302, 320, 324], "q = (1/2, 1/2, 0)": [68, 89, 92, 92, 98, 142, 143, 143, 175, 296, 297, 303, 317, 327, 329]}, "dispersion_cm-1": {"(ζ, 0, 0)": {"ζ = 0": [0, 0, 0, 80, 80, 109, 154, 201, 201, 294, 309, 309, 309, 309, 376], "ζ = 1/4*": [46, 51, 82, 99, 100, 113, 149, 188, 205, 290, 305, 306, 309, 310, 352], "ζ = 1/2": [51, 80, 86, 94, 110, 153, 156, 184, 186, 294, 301, 302, 303, 319, 325], "ζ = 3/4*": [58, 65, 76, 96, 96, 109, 147, 190, 207, 299, 304, 305, 307, 317, 344], "ζ = 1": [48, 48, 62, 62, 80, 86, 152, 199, 199, 308, 308, 309, 309, 311, 354]}, "(ζ, ζ, 0)": {"ζ = 0": [0, 0, 0, 80, 80, 109, 154, 201, 201, 294, 309, 309, 309, 309, 376], "ζ = 1/8*": [32, 39, 64, 84, 104, 105, 149, 198, 202, 290, 303, 307, 311, 313, 364], "ζ = 1/4": [57, 72, 77, 92, 95, 138, 163, 187, 190, 285, 295, 310, 312, 313, 343], "ζ = 3/8*": [74, 82, 87, 87, 101, 138, 160, 162, 180, 288, 294, 309, 312, 321, 333], "ζ = 1/2": [68, 89, 92, 92, 98, 142, 143, 143, 175, 296, 297, 303, 317, 327, 329]}, "(0, 0, ζ)": {"ζ = 0": [0, 0, 0, 80, 80, 109, 154, 201, 201, 294, 309, 309, 309, 309, 376], "ζ = 1/4*": [15, 15, 27, 78, 78, 107, 154, 200, 200, 294, 308, 308, 309, 309, 374], "ζ = 1/2": [29, 29, 51, 74, 74, 101, 153, 199, 199, 297, 308, 308, 309, 309, 367], "ζ = 3/4*": [41, 41, 67, 67, 69, 93, 152, 199, 199, 305, 308, 308, 309, 309, 359], "ζ = 1": [48, 48, 62, 62, 80, 86, 152, 199, 199, 308, 308, 309, 309, 311, 354]}}, "density_of_states": {"bin_width_cm-1": 20, "percent_of_modes": [0, 1, 5, 10, 15, 4, 3, 7, 6, 7, 2, 0, 0, 0, 11, 20, 7, 2, 0]}, "mean_frequency_cm-1": 195, "mean_frequency_by_element_cm-1": {"Ba": 78, "Rh": 170, "P": 278}, "debye_temperature_of_the_mean_frequency_K": 374, "widest_gap_cm-1": 78, "branch_groups": [{"branches": 9, "range_cm-1": [0, 207], "kinetic_energy_percent": {"Rh": 53, "Ba": 33, "P": 14}}, {"branches": 6, "range_cm-1": [285, 376], "kinetic_energy_percent": {"P": 80, "Rh": 20}}], "zero_point_energy_meV_per_atom": 36.2, "vibrational_free_energy_meV_per_atom": {"50 K": 36, "100 K": 32, "200 K": 14, "298 K": -14, "600 K": -143, "1000 K": -372}, "vibrational_entropy_J_per_K_mol_atoms": {"50 K": 3.7, "100 K": 10.9, "200 K": 23.1, "298 K": 31.8, "600 K": 48.4, "1000 K": 61.0}, "isochoric_heat_capacity_J_per_K_mol_atoms": {"50 K": 7.0, "100 K": 14.0, "200 K": 20.7, "298 K": 22.8, "600 K": 24.4, "1000 K": 24.7}, "isochoric_specific_heat_at_298_K_J_per_g_K": 0.282, "mean_on_site_force_constant_N_per_m": {"Ba": 52, "Rh": 212, "P": 151}, "rms_displacement_along_one_axis_at_298_K_Å": {"Ba": 0.103, "Rh": 0.074, "P": 0.081}, "rms_displacement_along_one_axis_at_0_K_Å": {"Ba": 0.041, "Rh": 0.035, "P": 0.048}, "rms_displacement_by_axis_at_298_K_Å": {"Ba": {"c": 0.1, "perpendicular to c": 0.104}, "Rh": {"c": 0.093, "perpendicular to c": 0.063}, "P": {"c": 0.088, "perpendicular to c": 0.077}}}, "measured": ["Measured: Debye temperature 268 K (polycrystal, calorimetric, T^3 term of the specific heat)."], "structure": {"cell": {"a": 3.941, "c": 12.772}, "sites": [["Ba", "2a", 0, 0, 0], ["Rh", "4d", 0, 0.5, 0.25], ["P", "4e", 0, 0, 0.3495]], "relaxed_in": "r²SCAN", "starting_structure": "a calculated one from the Materials Project"}, "ground_state": {"method": "r²SCAN", "program": "dft", "energy_above_hull_meV_per_atom": 0, "magnetic_order": "none"}, "notes_on_the_results": {"notes": ["The zone's boundary is listed only where a wave doubles the cell. The softest mode there has 80% of its kinetic energy on Rh and 20% on P, and moves the atoms mostly perpendicular to c. Rh moves furthest."]}, "run_times": {"this_property": ["r²SCAN single point (5 atoms, 1,024 k-points): 12 s on 4 vCPUs (Intel Xeon).", "r²SCAN single point, 35 runs: from 11 s (5 atoms, 1,024 k-points) to 64 s (20 atoms, 256 k-points) on 16 vCPUs (AMD EPYC), summing to 21 min.", "phonopy, phonon spectrum and thermal properties from given force constants (5 atoms): 2 s on 4 vCPUs (Intel Xeon).", "phonopy, phonon density of states from given force constants (5 atoms): 2 s on 4 vCPUs (Intel Xeon).", "phonopy, phonon dispersion from given force constants (5 atoms): 2 s on 4 vCPUs (Intel Xeon).", "Together these used 5.6 vCPU-hours."]}}